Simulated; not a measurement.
{"title": "A matched pair for the selective deposition of Mo: MoCl₅, with pyridine as the inhibitor, on Ru(0001) and on SiO₂", "precursor": "MoCl₅ [molybdenum pentachloride]", "inhibitor": "pyridine", "co-reactant": "H₂ [hydrogen]", "series": ["Selective deposition: MoCl₅ [molybdenum pentachloride], after pyridine, on two surfaces. The first is each member in turn, and the second is amorphous SiO₂ with 4.1 OH per nm²", "Selective deposition: each precursor, after pyridine, on two surfaces. The first is bare Ru(0001), and the second is amorphous SiO₂ with 4.1 OH per nm²", "Selective deposition: MoCl₅ [molybdenum pentachloride], after each inhibitor, on two surfaces. The first is bare Ru(0001), and the second is amorphous SiO₂ with 4.1 OH per nm²"], "method": "Plane-wave PAW DFT, on periodic slabs. Learned potentials quenched any glass and proposed the poses and paths, and r²SCAN+rVV10 refined the lowest, so it gives the structures, bond lengths and charges. The other functionals' energies are single points on those structures, with hybrids only where the slab has a gap. A lower pose or path may exist, and only a few sorts of first reaction were searched. On a layer those were up to three sorts at what is left of the surface, and one attack on the inhibitor.", "known_errors": "Such calculations failed our test of whether they predict a measured selectivity. A kinetic rule, which we fixed beforehand, turned their energies into a call of growth on one surface, on the other, or with no selectivity. It was right for 22 of 50 published cases (44%), where always saying “no selectivity” is right for 25. Of the 25 selective cases it got 6 and had 3 backwards, and it called 9 of the other 25 selective. Where all the functionals agreed it was right for 19 of 38. On 24 further cases it got 11, as does that same guess. This tests the slabs, the energies and that rule together, and says nothing of any one energy's accuracy. The simpler comparisons of rates that are given here weren't tested themselves, and neither they nor the methods' agreement should be read as a forecast of whether or where a film grows. Each surface is one small, ideal patch, which is taken to stay as it is. A rate is that of the most reactive site that was found, however scarce, so a face with few such sites can seem as reactive as one with many. Steps, grain boundaries, dirt, later reactions, the precursor's decomposition in the gas and the growth of nuclei are left out, so a ratio of first steps' rates isn't a film's selectivity. This method's transition states missed our check against measurements: r²SCAN+rVV10 put 18 of 19, mostly of small molecules on silicon and metals, lower against the gas than experiments do, and was off by 0.38 eV on average (76% of their mean size, or 3.7 decades in a rate at 250 °C), and rev-vdW-DF2 by 0.30 eV (59%). A second check judged r²SCAN+rVV10's mean errors by pass marks that we fixed beforehand. Its measurements are mostly of small molecules, and its desorptions mostly of weakly bound ones, near 200 K. The 55 free-energy barriers to desorption from metals were 22% off, mostly too high, which passes, but is no better than guessing one value for all (rev-vdW-DF2 was 30% off, mostly too low, and misses). Without Au and Ag r²SCAN+rVV10's error is 32%, which would miss. The 31 on bare oxides and graphite were 18% off, which passes (rev-vdW-DF2 was 29% off, and misses). The 20 prefactors of desorption were 1.5 decades off, mostly too high, which only just passes, but is no better than guessing one value for all. The 16 free-energy barriers to a first reaction on metals were 26% off, mostly too low, which misses (rev-vdW-DF2 was 26% off, mostly too low, and misses). The 14 free-energy barriers to a layer's decomposition on metals were 51% off, mostly too high, which misses, and is no better than guessing one value for all (rev-vdW-DF2 was 50% off, and misses). The worst was four times too high, in a perfect layer that left its fragments no free site, and 3 more layers gave no value. The 10 chances that a precursor reacts at a collision were 4.2 decades off, too high in 8, which misses, and is no better than guessing one value for all (rev-vdW-DF2 was 4.0 decades off, too high in 8, and misses). About half of those references are our estimates from the dose that saturates a face, whereas the calculation is for its best site. The 12 chances that H₂ or CH₄ reacts at a collision with a metal were 1.6 decades off, too high in 12, which passes (rev-vdW-DF2 was 1.0 decades off, too high in 10, and passes). The 43 full layers' densities were 27% off, which misses. On metals the outcome was right for 42 of 43 molecules that react on heating, and 18 of 27 that leave whole, which misses. Another 5 of its slowest cases hadn't ended. No rate was checked for a precursor of Mo, Ru or Hf, on a native oxide, or for any precursor on a layer. The SiO₂ slab isn't in its lowest form. The values here count from the slab as it was prepared, unless they say otherwise.", "definitions": "Energies are electronic ones, in eV, with no zero-point term. A binding energy, a top and a reaction energy count from the surface and the molecule apart, and are negative where they lie lower. A reaction's top is its highest saddle, or what stands in for one, and its products may lie higher still. Its barrier is that top above the whole molecule's bound state, as it's given. No barrier was searched between that state and the gas or a path's start, so the desorption barrier is taken as the binding's size. A reaction's values are those of the site where its path was followed, and its product may lie lower at another. A table of the fastest reaction's rates takes each method's own fastest at each temperature. But on a layer each reaction's way in from the gas was followed too, and gives the top where it's the harder step. A layer's loss counts from the intact layer, with any co-reactant apart. It's that of one of the better-held molecules, so a weaker one may go sooner, and the last ones later. A method that has no value for it is given r²SCAN+rVV10's in the fates. Those and the uptakes are a freshly dosed layer's, before any co-reactant. A star marks what is bound to the surface, and ·H a molecule or ligand that has taken up a hydrogen.", "rates": {"about": "Rates are by transition-state theory, from each named method's energies on r²SCAN+rVV10's structures, with a value for each temperature. The spread is the range of the methods' logarithms. rev-vdW-DF2 and optB88-vdW are close kin, so their agreement shows little. Gases are ideal, with their translation, rigid rotation, symmetry number and spin. Calculated vibrations are r²SCAN+rVV10's harmonic ones, of the whole molecule and of the surface's light atoms that it engages. A small imaginary one counts as real, and any under 50 cm⁻¹ is raised to that. Vibrations from the clean face are r²SCAN+rVV10's harmonic ones for the same sort of state without the inhibitor, so they leave out any entropy that crowding takes. Estimated vibrations come from a rule of ours, which turns a gas's rigid motions into soft vibrations and is fitted to calculated ones, so their prefactors are only typical ones. On 919 calculated states, most of them outside that fit, it misses the free energy's thermal part by 12% on average (about 13-fold in a rate at 280 °C), and by far more with bulky ligands, so it's shifted to match a like calculated state where there is one. Every site is taken to cover 0.2 nm², to match the calculated one, to ignore its neighbours and to trap each molecule that strikes it while it's empty. Desorption follows from that by detailed balance. “At once” marks a constant over kT/h, about 10¹³ s⁻¹, where this theory fails and no spread is given. A reaction's rate is how fast an unreacted site is converted for good, if that were its only reaction. A product can fall back until its by-product leaves, or until a further step uses it up, which is assumed to take a second. Only the time that a site spends unreacted is counted, so a rate can exceed that step's. A layer's group that leaves as a molecule counts as lost only once it's in the gas. An H atom that splits off an arriving molecule on a metal is assumed not to return. The rate includes the wait for a molecule, so it can't exceed the collisions, and methods that all reach that limit may still differ on the barrier. Tunnelling, other conformers and a weakly bound molecule's free gliding are left out, so the spread isn't the whole error. These are single steps on an ideal face, and not rates of growth.", "celsius": [250, 400, 550], "pressures_Pa": {"precursor": 10, "inhibitor": 100, "co-reactant": 100}}, "surfaces": {"Ru(0001)": {"is": "bare Ru(0001)", "work_function_eV": {"r²SCAN+rVV10": 5.15}}, "SiO₂": {"is": "amorphous SiO₂ with 4.1 OH per nm²", "note": "This is one patch of 1.5 nm² of one glass, whose sites differ from each other and from other patches'. It has strained small rings, and hollows about 5 Å deep.", "slab's_band_edges_from_the_vacuum_eV": {"r²SCAN+rVV10": {"highest_filled": -8.15, "lowest_empty": -1.93}, "HSE06-D3(BJ)": {"highest_filled": -9.09, "lowest_empty": -1.75}}}}, "precursor_on_the_clean_surfaces": {"Ru(0001)": {"cell": "1.01 nm², 64 atoms before the gas, 3×3 k-points and 510 eV", "whole_molecule": {"held_by": "3 bonds between its Mo and the face's Ru and 6 bonds between its Cl and the face's Ru", "shortest_distances_Å": {"its Mo to the face's Ru": 2.47, "its Cl to the face's Ru": 2.39}, "its_most_stretched_bond": "Mo–Cl, by 16%", "bader_charge_of_the_bound_molecule_e": -1.02, "binding_energy_eV": {"r²SCAN+rVV10": -5.96, "rev-vdW-DF2": -5.23, "optB88-vdW": -5.1, "spread": "0.86 eV (14%)"}, "vibrations": "calculated", "desorption": {"log10_prefactor_per_second_at_400_C": 18.1, "log10_rate_constant_per_second": {"r²SCAN+rVV10": [-37.9, -25.4, -17.5], "rev-vdW-DF2": [-30.9, -19.9, -13.0], "optB88-vdW": [-29.7, -19.0, -12.2], "spread": [8.2, 6.4, 5.3]}}}, "fastest_reaction_by_r²SCAN+rVV10_at_400_C": {"equation": "MoCl₅ → MoCl₄* + Cl*", "doubts": ["Some of these results are doubtful; see the notes after them."], "sort": "scission of its Mo–Cl bond", "lengths_at_its_top_Å": {"Mo–Cl, parting": 3.09}, "bader_charge_of_the_gas's_atoms_at_its_end_e": -1.36, "reaction_energy_eV": {"r²SCAN+rVV10": -6.77, "rev-vdW-DF2": -5.88, "optB88-vdW": -5.75, "spread": "1.02 eV (15%)"}, "vibrations": "calculated", "log10_prefactor_per_second_at_400_C": 12.7, "notes_on_the_results": {"doubts": ["Its reaction energy is that of a lower form of the product, to which no way was calculated."]}}}, "SiO₂": {"cell": "1.45 nm², 101 atoms before the gas, 1×1 k-points and 540 eV", "whole_molecule": {"held_by": "1 bond between its Mo and the face's O and 1 hydrogen bond between its Cl and the face's H", "shortest_distances_Å": {"its Mo to the face's O": 2.28, "its Cl to the face's H": 2.11}, "bader_charge_of_the_bound_molecule_e": -0.04, "binding_energy_eV": {"r²SCAN+rVV10": -1.08, "rev-vdW-DF2": -0.9, "optB88-vdW": -1.18, "HSE06-D3(BJ)": -1.15, "spread": "0.28 eV (26%)"}, "vibrations": "calculated", "desorption": {"log10_prefactor_per_second_at_400_C": 17.6, "log10_rate_constant_per_second": {"r²SCAN+rVV10": [8.3, 10.4, 11.7], "rev-vdW-DF2": [10.0, 11.7, 12.8], "optB88-vdW": [7.4, 9.7, 11.1], "HSE06-D3(BJ)": [7.6, 9.9, 11.3], "spread": [2.6, 2.0, 1.7]}}}, "fastest_reaction_by_r²SCAN+rVV10_at_400_C": {"equation": "O–H* + MoCl₅ → O–MoCl₄* + HCl", "doubts": ["Some of these results are doubtful; see the notes after them."], "sort": "exchange of its Cl with the face's O–H", "lengths_at_its_top_Å": {"O–H, parting": 1.83, "H–Cl, forming": 1.31, "Mo–O, forming": 1.96}, "reaction_energy_with_the_by_product_in_the_gas_eV": {"r²SCAN+rVV10": -0.2, "rev-vdW-DF2": -0.15, "optB88-vdW": -0.4, "HSE06-D3(BJ)": -0.35, "spread": "0.25 eV (125%)"}, "the_same_with_the_product_settled_to_a_lower_form_which_the_rates_do_not_use_eV": {"r²SCAN+rVV10": -0.67, "rev-vdW-DF2": -0.5, "optB88-vdW": -0.65, "HSE06-D3(BJ)": -0.72, "spread": "0.22 eV (33%)"}, "desorption_barrier_of_the_by_product_eV": {"r²SCAN+rVV10": 0.34, "rev-vdW-DF2": 0.31, "optB88-vdW": 0.4, "HSE06-D3(BJ)": 0.37, "spread": "0.09 eV (26%)"}, "vibrations": "calculated", "log10_prefactor_per_second_at_400_C": 13.3, "notes_on_the_results": {"doubts": ["Another proposed path, which might be lower, came to nothing in DFT."]}}, "other_reactions": [{"equation": "MoCl₅ → MoCl₄* + Cl*", "no_result": "DFT followed it, but its top, its product or its rate was unsound, so its values are left out. As calculated it wasn't clearly faster than those that are given, though it might be."}]}}, "inhibitor_on_the_clean_surfaces": {"Ru(0001)": {"cell": "1.01 nm², 64 atoms before the gas, 3×3 k-points and 510 eV", "whole_molecule": {"held_by": "1 bond between its N and the face's Ru and 4 bonds between its C and the face's Ru", "shortest_distances_Å": {"its N to the face's Ru": 2.08, "its C to the face's Ru": 2.15}, "its_most_stretched_bond": "C–N, by 4%", "bader_charge_of_the_bound_molecule_e": -0.53, "binding_energy_eV": {"r²SCAN+rVV10": -2.79, "rev-vdW-DF2": -2.39, "optB88-vdW": -2.14, "spread": "0.65 eV (23%)"}, "vibrations": "calculated", "desorption": {"log10_prefactor_per_second_at_400_C": 17.5, "log10_rate_constant_per_second": {"r²SCAN+rVV10": [-9.0, -3.0, 0.7], "rev-vdW-DF2": [-5.1, 0.0, 3.2], "optB88-vdW": [-2.7, 1.9, 4.7], "spread": [6.3, 4.9, 4.0]}}}, "fastest_reaction_by_r²SCAN+rVV10_at_400_C": {"equation": "pyridine → C₅H₄N* + H*, by C–H scission", "doubts": ["Some of these results are doubtful; see the notes after them."], "sort": "scission of one of its C–H bonds", "lengths_at_its_top_Å": {"C–H, parting": 1.62}, "bader_charge_of_the_gas's_atoms_at_its_end_e": -0.96, "reaction_energy_eV": {"r²SCAN+rVV10": -2.65, "rev-vdW-DF2": -2.24, "optB88-vdW": -1.93, "spread": "0.72 eV (27%)"}, "vibrations": "calculated", "log10_prefactor_per_second_at_400_C": 12.9, "notes_on_the_results": {"doubts": ["By r²SCAN+rVV10 at 400 °C its H could return within a second, so its rate holds only if that H is carried off."]}}}, "SiO₂": {"cell": "1.45 nm², 101 atoms before the gas, 1×1 k-points and 540 eV", "whole_molecule": {"held_by": "1 hydrogen bond between its N and the face's H", "shortest_distances_Å": {"its N to the face's H": 1.55}, "bader_charge_of_the_bound_molecule_e": 0.1, "binding_energy_eV": {"r²SCAN+rVV10": -1.17, "rev-vdW-DF2": -1.15, "optB88-vdW": -1.32, "HSE06-D3(BJ)": -1.28, "ωB97M-V": -1.12, "spread": "0.20 eV (17%)"}, "vibrations": "calculated", "desorption": {"log10_prefactor_per_second_at_400_C": 16.5, "log10_rate_constant_per_second": {"r²SCAN+rVV10": [6.3, 8.6, 10.0], "rev-vdW-DF2": [6.5, 8.8, 10.2], "optB88-vdW": [4.9, 7.5, 9.1], "HSE06-D3(BJ)": [5.3, 7.8, 9.4], "ωB97M-V": [6.7, 9.0, 10.3], "spread": [1.8, 1.5, 1.2]}}}, "reactions": "None was found, of the sorts that are searched."}}, "inhibitor_layers": {"Ru(0001)": {"form": "a layer of C₅H₄N from pyridine, held by C–Ru and N–Ru bonds (pyridine → C₅H₄N* + ½ H₂)", "molecules_in_the_cell": 8, "molecules_per_nm2": 5.1, "height_Å": 5.2, "bonds_to_the_face": {"N–Ru": {"for_each_molecule": 1.2, "mean_Å": 2.16}, "C–Ru": {"for_each_molecule": 1.4, "mean_Å": 2.13}}, "share_of_the_face_hidden_from_above": 0.98, "widest_opening_from_above_Å": 0.4, "widest_opening_with_one_missing_Å": 1.7, "energy_of_adding_the_first_eV": {"r²SCAN+rVV10": -1.98, "rev-vdW-DF2": -1.7, "optB88-vdW": -1.46, "spread": "0.52 eV (26%)"}}, "SiO₂": {"form": "a layer of whole pyridine molecules (pyridine → pyridine*)", "doubts": ["Some of these results are doubtful; see the notes after them."], "molecules_in_the_cell": 3, "molecules_per_nm2": 2.1, "height_Å": 2.8, "hydrogen_bonds": {"the face's O–H to its N": {"for_each_molecule": 1.0, "mean_Å": 1.63}}, "share_of_the_face_hidden_from_above": 0.55, "widest_opening_from_above_Å": 5.6, "widest_opening_with_one_missing_Å": 5.7, "face's_protons_left_in_the_cell": {"O–H": 6}, "energy_of_adding_the_first_eV": {"r²SCAN+rVV10": -1.17, "rev-vdW-DF2": -1.15, "optB88-vdW": -1.32, "HSE06-D3(BJ)": -1.28, "ωB97M-V": -1.12, "spread": "0.20 eV (17%)"}, "notes_on_the_results": {"doubts": ["By r²SCAN+rVV10 this form wouldn't be taken up in 100 s at 100 Pa and then stay for a second, between 100 and 300 °C, so the layer may not form.", "The layer that we call full hides 55% of the face, not counting the face's own groups, and has an opening 5.6 Å wide. One more molecule can be added, and only our criterion on its energy stops the layer there."]}}}, "precursor_on_a_full_layer": {"Ru(0001)": {"cell": "1.57 nm², with 180 atoms in the slab and its layer, 2×2 k-points and a cutoff of 510 eV", "doubts": ["Some of these results are doubtful; see the notes after them."], "whole_molecule": {"held_by": "the charge that it has traded with the surface, with no bond or hydrogen bond, going by distances", "shortest_distances_Å": {"its Cl to an inhibitor's H": 2.53}, "height_of_its_Mo_above_the_undisturbed_layer's_highest_heavy_atom_Å": 3.2, "bader_charge_of_the_bound_molecule_e": -0.89, "binding_energy_eV": {"r²SCAN+rVV10": -2.28, "rev-vdW-DF2": -1.83, "optB88-vdW": -2.08, "spread": "0.45 eV (20%)"}, "vibrations": "estimated", "desorption": {"log10_prefactor_per_second_at_400_C": 16.8, "log10_rate_constant_per_second": {"r²SCAN+rVV10": [-3.8, 0.9, 3.7], "rev-vdW-DF2": [0.6, 4.2, 6.5], "optB88-vdW": [-1.8, 2.4, 5.0], "spread": [4.4, 3.3, 2.8]}}}, "fastest_reaction_by_r²SCAN+rVV10_at_400_C": {"equation": "MoCl₅ → MoCl₄* + Cl*", "doubts": ["Some of these results are doubtful; see the notes after them."], "sort": "scission of its Mo–Cl bond", "lengths_at_its_top_Å": {"Mo–Cl, parting": 2.76}, "reaction_energy_eV": {"r²SCAN+rVV10": -1.66, "rev-vdW-DF2": -1.03, "optB88-vdW": -1.27, "spread": "0.63 eV (38%)"}, "vibrations": "from the clean face and estimated", "log10_prefactor_per_second_at_400_C": 11.4, "notes_on_the_results": {"doubts": ["By r²SCAN+rVV10 at 400 °C its product mostly falls back, so its rate rests on the assumed further step, and would be higher if that is quicker.", "Its product has a MoCl₄ with no bond to the face or the layer. Whether that would stay wasn't calculated.", "The search moved inhibitors by up to 2.2 Å across the face, and the energies include that. No barrier to those moves was calculated, so the layer may block more than this shows."]}}, "note_on_the_rates": "They take the molecule to wait as the bound ion, whose coverage isn't known. An empty site's rate, which is an upper limit, has a log10 of -2.5 at 400 °C in r²SCAN+rVV10.", "notes_on_the_results": {"doubts": ["The bound precursor is partly or wholly an ion, with no bond to the face or the layer. Such ions repel, so this binding holds only for about one to a cell, and doesn't show that they would fill the sites. No hybrid checked that transfer of charge, which semilocal functionals tend to overstate."]}}, "SiO₂": "It wasn't calculated, since this layer isn't shown to stay at any of these temperatures, by any of the methods."}, "precursor_on_a_layer_with_one_molecule_missing": {"Ru(0001)": {"cell": "1.57 nm², with 170 atoms in the slab and its layer, 2×2 k-points and a cutoff of 510 eV", "doubts": ["Some of these results are doubtful; see the notes after them."], "not_searched": ["No further reaction was searched, since in the learned potential the precursor reacts freely with the face itself.", "The products of scission of its Mo–Cl bond didn't keep their bonds as DFT relaxed them."], "whole_molecule": {"held_by": "the charge that it has traded with the surface, with no bond or hydrogen bond, going by distances", "shortest_distances_Å": {"its Cl to an inhibitor's H": 2.6}, "height_of_its_Mo_above_the_undisturbed_layer's_highest_heavy_atom_Å": 3.2, "bader_charge_of_the_bound_molecule_e": -0.89, "binding_energy_eV": {"r²SCAN+rVV10": -2.16, "rev-vdW-DF2": -1.7, "optB88-vdW": -1.92, "spread": "0.46 eV (21%)"}, "vibrations": "estimated", "desorption": {"log10_prefactor_per_second_at_400_C": 16.8, "log10_rate_constant_per_second": {"r²SCAN+rVV10": [-2.6, 1.8, 4.5], "rev-vdW-DF2": [1.8, 5.2, 7.3], "optB88-vdW": [-0.3, 3.6, 6.0], "spread": [4.4, 3.4, 2.8]}}}, "note_on_the_rates": "They take the molecule to wait as the bound ion, whose coverage isn't known. An empty site's rate, which is an upper limit, has a log10 of 3.5 at 400 °C in r²SCAN+rVV10.", "notes_on_the_results": {"doubts": ["The whole precursor binds more strongly once it has entered between the inhibitors, which is listed as a reaction.", "The bound precursor is partly or wholly an ion, with no bond to the face or the layer. Such ions repel, so this binding holds only for about one to a cell, and doesn't show that they would fill the sites. No hybrid checked that transfer of charge, which semilocal functionals tend to overstate.", "The search met a form of the layer that lies 0.22 eV below the one that it was given, and its energies count from that."]}}, "SiO₂": "It wasn't calculated, since this layer isn't shown to stay at any of these temperatures, by any of the methods."}, "comparison": {"about": "These are calculated steps on ideal slabs, and no forecast of whether or where a film grows, even where the methods agree. A rule that we built on such steps called 22 of 50 published cases of selective deposition rightly (44%), where always saying “no selectivity” gets 25. What follows comes from the same states as the rates above. The precursor's uptake is how often an empty site gains it for at least a second. Where the bound molecule stays that long, every collision is assumed to count, less any that a calculated saddle before that state turns back. Otherwise it's the collisions times the chance of its likeliest reaction that leaves its central atom there. It has a range where a product can fall back or carry that atom off, or where the whole molecule, if it ignored its neighbours, would fill most sites but leaves within a second, as the further step that uses that state up takes a second or no time. Where r²SCAN+rVV10 has a by-product leave within that second, its calculated exit is the further step, and gives no range. By our own criterion the inhibitor stays where a lone molecule takes the layer's form within 100 s at 100 Pa, and then can't return to the gas within a second. A form that loses an H to a metal, or an acidic one to a bare metallic nitride's N or a metal's adsorbed O (whose hop to the metal is assumed), stays instead unless it's over 0.2 eV uphill in free energy, with that H adsorbed or gone as H₂ at 0.1 Pa, and always where we lack the H's energy. The layer is then taken to be complete, unless heat removes one of its molecules, or takes one over the top of a scission on a metal (other than a β hydrogen's), within a second, which may only thin it, and the precursor then has no rate. Nor has it where a form that wouldn't last crosses such a top, or loses one of two fragments other than H, sooner than it returns to the gas. Otherwise, where no form stays the surface is taken to be clean, though a few molecules may still break there, and where only another form does, whose layer wasn't calculated, the precursor has no rate. A layer is full by our own cut-off on what a further molecule gains, and a missing molecule's site is as it was before the inhibitor came. Further bonds, cross-links and reactions of a molecule's leftover ligands are left out, and only a few sorts of loss were searched. A form that has given off a by-product is assumed not to return, though on a hydroxylated oxide it might, by taking a neighbouring OH's proton.", "the_inhibitor's_fate": {"Ru(0001)": {"note": "These leave out its decomposition, which has no calculated rate.", "r²SCAN+rVV10": ["stays unless it decomposes", "stays unless it decomposes", "stays unless it decomposes"], "rev-vdW-DF2": ["stays unless it decomposes", "stays unless it decomposes", "stays but may not fill its layer"], "optB88-vdW": ["stays unless it decomposes", "stays unless it decomposes", "stays but may not fill its layer"]}, "SiO₂": {"r²SCAN+rVV10": ["doesn't stay", "doesn't stay", "doesn't stay"], "rev-vdW-DF2": ["doesn't stay", "doesn't stay", "doesn't stay"], "optB88-vdW": ["doesn't stay", "doesn't stay", "doesn't stay"], "HSE06-D3(BJ)": ["doesn't stay", "doesn't stay", "doesn't stay"], "ωB97M-V": ["doesn't stay", "doesn't stay", "doesn't stay"]}}, "log10_of_the_precursor's_uptake_on_Ru(0001)_over_that_on_SiO₂": {"without the inhibitor": {"r²SCAN+rVV10": [1.0, 1.8, 2.2], "rev-vdW-DF2": [2.0, 2.5, 2.8], "optB88-vdW": [0.0, 0.4, 1.0], "spread": [2.0, 2.1, 1.8]}}, "at_400_C": {"the inhibitor": "By r²SCAN+rVV10, on Ru(0001) the inhibitor stays unless it decomposes, and on SiO₂ it doesn't stay. On Ru(0001) no rate is given for the layer's loss by heat or H₂.", "without the inhibitor": "By r²SCAN+rVV10, on Ru(0001) the precursor binds by 6.0 eV and stays, and is assumed to be taken up at every collision, which is an upper limit, as any barrier on its way in is left out. On SiO₂ the precursor is taken up by reacting (O–H* + MoCl₅ → O–MoCl₄* + HCl), at about 10^2 s⁻¹. On SiO₂ that reaction may have an easier way than the one that is given, so the rate may be too low. Its calculated uptake is at least tenfold faster on Ru(0001) by r²SCAN+rVV10 and rev-vdW-DF2, but within tenfold on the two by optB88-vdW. It's over 1 s⁻¹ on both by all 3 methods."}}, "run_times": {"about": "Measured hours of all the calculations that this pair draws on, most of which other records share. A card is a GPU.", "programs": ["dft", "dft", "PET-MAD-S 1.6.0", "simple-dftd3 1.7"], "r²SCAN+rVV10": {"core_hours": 1352.95}, "rev-vdW-DF2": {"core_hours": 156.09}, "optB88-vdW": {"core_hours": 146.88}, "HSE06-D3(BJ)": {"core_hours": 1.48, "card_hours": 0.09}, "ωB97M-V": {"core_hours": 0.21, "card_hours": 0.07}, "searches, and other runs": {"core_hours": 322.83, "card_hours": 0.16}}}